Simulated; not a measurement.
{"formula": "Rh3PtGa", "space_group": "C2/c", "property": "optical response and colour of a metal", "method": {"name": "r²SCAN", "program": "dft", "known_error": "In our tests on 21 metals, its reflectance near 633 nm missed the measured one by 4 percentage points in the median, but by 19 to 28 in copper, TiN and AuAl₂, and in an earlier test by 38 in VN."}, "notes": ["The spectrum is that of independent particles, without local fields or spin–orbit coupling. The free electrons' damping isn't calculated, but taken as 0.1 eV. The transitions between bands are smeared by 0.1 eV, and their lifetimes, which would smooth peaks and dips, are left out.", "A reflectance is a flat surface's at normal incidence, and the colour is that of its mirror reflection in daylight. They and ε are means over polarisations. The film is free-standing and has that mean ε, and the sunlight is AM1.5G. The sphere is far smaller than the wavelength, and a value for a range is a mean over photon energy.", "The lowest plasmon is taken as the first energy at which ε₁ rises through zero with an ε₂ under 2, or under 5 if that zero is sharp."], "structure": {"cell": {"a": 4.645, "b": 13.614, "c": 4.68, "beta": 107.92}, "sites": [["Rh", "4e", 0, 0.0512, 0.25], ["Rh", "4e", 0, 0.2485, 0.25], ["Rh", "4e", 0, 0.4476, 0.25], ["Pt", "4e", 0, 0.8505, 0.25], ["Ga", "4e", 0, 0.6482, 0.25]], "relaxed_in": "r²SCAN", "starting_structure": "a calculated one from the Alexandria database"}, "values": {"unscreened_plasma_energy_of_free_electrons_eV": 2.99, "least_unscreened_plasma_energy_over_polarisations_eV": 2.71, "polarisation_of_plasmon_and_onset": "in the direction in which the crystal conducts best", "lowest_plasmon_eV": null, "interband_onset_eV": null, "reflectance_percent": {"450 nm": 66, "550 nm": 71, "633 nm": 72, "650 nm": 72}, "permittivity_at_633_nm": {"ε1": -18, "ε2": 33}, "interband_ε2": {"0.5 eV": 138, "0.75 eV": 106, "1 eV": 78, "1.25 eV": 69, "1.5 eV": 51, "2 eV": 31, "3 eV": 16, "5 eV": 6.3}, "plasmonic_quality_−ε1/ε2_at_633_nm": 0.55, "colour_CIELAB": {"L*": 87, "a*": 0, "b*": 4, "C*": 4}, "sunlight_absorbed_by_an_opaque_piece_percent": 28, "daylight_through_a_10_nm_film_percent": 14, "width_of_hyperbolic_range_eV": 0.0, "absorption_of_a_small_sphere_in_water_um2_per_um3": {"400 to 700 nm": 11, "700 to 1350 nm": 2.4}, "mean_interband_ε2_from_800_to_2500_nm": 84}, "ground_state": {"method": "r²SCAN", "program": "dft", "energy_above_hull_meV_per_atom": 46, "magnetic_order": "none"}, "notes_on_the_results": {"notes": ["The free electrons' plasma energy is 2.99 eV (3.4 nearly perpendicular to the ab plane, 2.8 along b and 2.7 at 9° from a). The plasmon is given for light polarised in the direction in which the crystal conducts best. That polarisation's ε₁ first rises through zero at 10.17 eV, but with an ε₂ of 2.7 that is too damped to count as a plasmon. With such a loss a zero counts only if its width is under a fifth of its energy, and this one's width is 3.96 eV. That polarisation has no plasmon up to 24 eV.", "For light polarised in the direction in which the crystal conducts best, the ε₂ of the transitions between bands is already over 1 at 0.3 eV, the lowest energy that is looked at, so no onset is given.", "At 633 nm, depending on the polarisation, the reflectance runs from 71 to 75%, a contrast of 4 points.", "The absorption of a small sphere of it in water has no strong, clear peak between 0.5 and 5 eV, but rises to 85 μm² per μm³ by 5 eV. The sphere's plasmon needs ε₁ near −3.5 and a small ε₂.", "From 0.45 eV to 1.23 eV, ε₁ is negative for one polarisation and positive for another, and that is the widest of several such stretches. But to count as hyperbolic it has to be larger in size than ε₂ in both, and no such range is 0.05 eV wide. Within that stretch it comes nearest at 0.72 eV, where ε is −42 + 124i nearly perpendicular to the ab plane and 16 + 93i along b."]}, "run_times": {"this_property": ["r²SCAN single point with independent-particle optics (10 atoms, 450 k-points, 167 bands, k·p interpolation between the k-points): 63 s on 16 vCPUs (AMD EPYC)."]}}